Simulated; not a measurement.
{"formula": "C10H12N2O7", "space_group": "P1", "property": "relaxed structure and formation energy", "method": {"name": "r²SCAN+rVV10", "program": "dft", "known_error": "On molecular and organic crystals with hydrogen in our tests, none with a Hubbard U, it put 14 formation energies 0.1 eV per atom below their measured enthalpies, and made volumes 5% too small, on average. Its competing phases and elements may have used any of our builds. Put on one zero, their energies agreed within 0.13 meV per atom in nine of ten, but about one magnetic run in fifty ended in another state."}, "notes": ["The hull is built from a list of measured and predicted phases of these elements, in the same method. Most of those were relaxed by a learned potential and then loosely by DFT, which in a few left the potential's cell as it was.", "The formation energy leaves out zero-point energy, which matters with so much hydrogen, and in our tests those of compounds rich in N–H bonds lay 0.06 to 0.19 eV per atom below their measured enthalpies.", "The cohesive energy is relative to free atoms, and not to free molecules.", "An organic compound can lie far above the hull and still keep, since its bonds change only over high barriers.", "The groups are judged by their atoms' distances, and leave out bonds to metals.", "A label such as C1 counts that element's sites, in the structure's order.", "The formation energy is relative to graphite, H₂ molecules, O₂ molecules and N₂ molecules.", "Our list of phases has no other structure of this formula, so none was compared.", "In a crystal of molecules, the gap in r²SCAN+rVV10 was typically 35 to 45% narrower than by G₀W₀ in our tests."], "values": {"formation_energy_eV_per_atom": -0.553, "energy_above_hull_meV_per_atom": 173, "cohesive_energy_eV_per_atom": 4.9, "band_gap_eV": 3.15, "gap_is_direct": false, "least_direct_gap_eV": 3.24, "density_g_per_cm3": 1.67, "volume_Å3_per_atom": 8.74, "magnetic_order": "none", "covalent_groups_of_non_metals_per_formula_unit": {"C7H5NO4": 1, "C3H7NO3": 1}, "dimensions_of_bonding": 0, "is_polar": true, "nearest_neighbours_Å": {"H–O": 0.98, "H–N": 1.03, "C–H": 1.08, "C–O": 1.22, "C–N": 1.33, "C–C": 1.39}, "neighbours": {"C1": "1 N at 1.34 Å and 2 C at 1.39 and 1.49 Å", "C2": "2 H at 1.09 Å (109° apart), 1 O at 1.43 Å and 1 C at 1.53 Å (O–C–C 110°)", "C3": "1 H at 1.09 Å, 1 N at 1.48 Å and 2 C at 1.52 and 1.53 Å", "C4, C5 and C10": "2 O at 1.22 to 1.32 Å (124 to 125° apart) and 1 C at 1.49 to 1.52 Å", "C6 and C9": "1 H at 1.08 Å and 2 C at 1.39 Å (C–C–C 118°)", "C7": "3 C (2 at 1.39 and 1 at 1.49 Å)", "C8": "1 H at 1.08 Å, 1 N at 1.33 Å and 1 C at 1.39 Å (N–C–C 123°)", "H1": "1 N at 1.04 Å, facing 1 N at 1.85 Å (N–H···N 153°)", "H2, H8 and H10": "1 O at 0.98 to 1.03 Å, facing 1 O at 1.54 to 1.75 Å (O–H···O 164 to 173°)", "H3, H5, H7, H9, H11 and H12": "1 C at 1.08 to 1.09 Å", "H4 and H6": "1 N at 1.03 Å, facing 1 O at 1.84 to 1.85 Å (N–H···O 156 to 158°)", "O1, O3 and O6": "1 H at 0.98 to 1.03 Å and 1 C at 1.32 to 1.43 Å", "O2, O4, O5 and O7": "1 C at 1.22 to 1.26 Å", "N1": "3 H (2 at 1.03 and 1 at 1.04 Å) and 1 C at 1.48 Å", "N2": "2 C at 1.33 and 1.34 Å (118° apart)"}, "lowest_mixture_of_other_formulas": [{"formula": "NH4HCO3", "space_group": "Pccn", "share_of_atoms": 0.645, "formation_energy_eV_per_atom": -0.965, "structure_is_from": "the Materials Project"}, {"formula": "C", "share_of_atoms": 0.258}, {"formula": "H2O", "space_group": "R-3", "share_of_atoms": 0.097, "formation_energy_eV_per_atom": -1.067, "structure_is_from": "the Materials Project"}], "energy_above_that_mixture_meV_per_atom": 173}, "measured": ["Measured at 298 K: a = 4.494 Å, b = 6.451 Å, c = 10.123 Å, α = 81.27°, β = 87.06° and γ = 86.25° (Acta Crystallographica E, 2008; COD 2217301). The relaxed volume is 6.4% smaller. In the measured cell, the relaxed fractional coordinates put every atom but H within 0.12 Å of its measured place, and every H within 0.27 Å. A measured place of H is often rough, above all where it was found with X-rays, which hardly see H and put it too near the atom that it is bonded to.", "Measured: volume 9.33 Å³/atom (298 K, diffraction)."], "structure": {"cell": {"a": 4.44, "b": 6.395, "c": 9.657, "alpha": 81.49, "beta": 90.2, "gamma": 86.96}, "sites": [["C", "1a", 0, 0, 0], ["C", "1a", 0.0081, 0.4248, 0.5234], ["C", "1a", 0.1478, 0.5768, 0.6099], ["C", "1a", 0.228, 0.8751, 0.9285], ["C", "1a", 0.4471, 0.9083, 0.2923], ["C", "1a", 0.6059, 0.2365, 0.1368], ["C", "1a", 0.6359, 0.0189, 0.1795], ["C", "1a", 0.7736, 0.3232, 0.023], ["C", "1a", 0.84, 0.8982, 0.111], ["C", "1a", 0.9214, 0.7533, 0.637], ["H", "1a", 0.1299, 0.3478, 0.7941], ["H", "1a", 0.1359, 0.9647, 0.425], ["H", "1a", 0.1882, 0.3176, 0.4936], ["H", "1a", 0.3275, 0.5515, 0.8138], ["H", "1a", 0.3331, 0.647, 0.5491], ["H", "1a", 0.4704, 0.3754, 0.7163], ["H", "1a", 0.4531, 0.3373, 0.1881], ["H", "1a", 0.5317, 0.8893, 0.787], ["H", "1a", 0.7524, 0.491, 0.9838], ["H", "1a", 0.8017, 0.1622, 0.5841], ["H", "1a", 0.8731, 0.7293, 0.1434], ["H", "1a", 0.9077, 0.5165, 0.4282], ["O", "1a", 0.2741, 0.0409, 0.3534], ["O", "1a", 0.2834, 0.6865, 0.969], ["O", "1a", 0.3633, 0.9842, 0.8222], ["O", "1a", 0.4511, 0.7161, 0.3196], ["O", "1a", 0.7784, 0.7297, 0.7496], ["O", "1a", 0.7872, 0.3087, 0.604], ["O", "1a", 0.8892, 0.9104, 0.5413], ["N", "1a", 0.2748, 0.4552, 0.7414], ["N", "1a", 0.9631, 0.2077, 0.9548]], "relaxed_in": "r²SCAN+rVV10", "before_relaxation": {"source": "a measured one from the Crystallography Open Database", "space_group": "P1", "cell": {"a": 4.494, "b": 6.451, "c": 10.123, "alpha": 81.27, "beta": 87.06, "gamma": 86.25}, "sites": [["C", "1a", 0, 0, 0], ["C", "1a", 0.0308, 0.422, 0.5308], ["C", "1a", 0.1621, 0.5718, 0.6125], ["C", "1a", 0.2305, 0.8748, 0.9279], ["C", "1a", 0.454, 0.9068, 0.2928], ["C", "1a", 0.5995, 0.2322, 0.1344], ["C", "1a", 0.6345, 0.0191, 0.1772], ["C", "1a", 0.7649, 0.3177, 0.0223], ["C", "1a", 0.8412, 0.9006, 0.1093], ["C", "1a", 0.9331, 0.7487, 0.6403], ["H", "1a", 0.1493, 0.3613, 0.782], ["H", "1a", 0.1802, 0.9713, 0.4141], ["H", "1a", 0.1878, 0.3265, 0.5017], ["H", "1a", 0.3213, 0.5353, 0.796], ["H", "1a", 0.3314, 0.6356, 0.5605], ["H", "1a", 0.4433, 0.3763, 0.72], ["H", "1a", 0.4679, 0.3167, 0.1798], ["H", "1a", 0.5055, 0.9082, 0.7967], ["H", "1a", 0.7365, 0.4609, 0.9924], ["H", "1a", 0.8219, 0.1852, 0.594], ["H", "1a", 0.8723, 0.7569, 0.1367], ["H", "1a", 0.9417, 0.5013, 0.452], ["O", "1a", 0.2714, 0.0372, 0.3509], ["O", "1a", 0.2743, 0.6878, 0.9627], ["O", "1a", 0.375, 0.9843, 0.8276], ["O", "1a", 0.4726, 0.7209, 0.3233], ["O", "1a", 0.7856, 0.7246, 0.7481], ["O", "1a", 0.8114, 0.3063, 0.6101], ["O", "1a", 0.9116, 0.9044, 0.5504], ["N", "1a", 0.2751, 0.4514, 0.7379], ["N", "1a", 0.9615, 0.2063, 0.9553]]}}, "notes_on_the_results": {"notes": ["DFT reaches this structure both by itself and after a learned potential has taken the relaxation's first steps. No distortion of lower symmetry was looked for, except any that an order of spins or orbitals brings, so the crystal may be unstable against one.", "Its volume ends 6% smaller than in the measured structure from which it began. The calculation leaves out thermal and zero-point expansion.", "The strongest bonds, judged by their lengths, form separate C₇H₅O₄N and C₃H₇O₃N groups, and the shortest contact between those is H–O at 1.54 Å. Between atoms other than H it is O–O at 2.56 Å.", "No moments survive from a start with parallel spins.", "The band gap is indirect, from the zone-boundary point k = (0.5, 0.5, 0) to the zone-boundary point k = (0, 0.5, 0.5). The least direct gap lies at the zone-boundary point k = (0, 0.5, 0.5). Here k is in the reciprocal axes of the conventional cell."]}, "run_times": {"relaxation_and_ground_state": ["The learned potential PET-MAD, first guess at the structure, which DFT may not use (31 atoms): 20 s on 4 vCPUs (Intel Xeon).", "r²SCAN+rVV10 single point, 2 runs (31 atoms, 36 k-points, spin-polarised): 11 s each on 16 vCPUs (AMD EPYC).", "r²SCAN+rVV10 relaxation, 5 runs (31 atoms): from 9 s (36 k-points, 2 steps) to 21 s (36 k-points, 14 steps) on 16 vCPUs (AMD EPYC), summing to 70 s.", "r²SCAN+rVV10 single point with band energies, 2 runs (31 atoms, 36 k-points): 12 s (bands at 68 k-points) and 14 s (bands at 144 k-points) on 16 vCPUs (AMD EPYC).", "Together these used 33 vCPU-minutes."]}}